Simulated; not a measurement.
{"formula": "La3Ag2In", "space_group": "P-3m1", "property": "electric field gradients and quadrupole couplings", "method": {"name": "r²SCAN", "program": "dft", "known_error": "In our tests on 74 crystals, none a known magnet or with a U, 83 quadrupole couplings lay typically 10% from the measured ones, but small ones can be far off, and in four salts with nearly degenerate d orbitals Fe's Mössbauer splittings were mostly 1.6 to 3 times too large."}, "notes": ["The gradients are for atoms at rest. Vzz is the tensor's principal value of largest size. A coupling is the size of eQVzz/h, for the isotope's tabulated quadrupole moment Q (Stone, IAEA, INDC(NDS)-0833, 2021). A site's number counts its element's sites in the structure's order.", "Spin–orbit coupling is left out, which can move the gradients at and beside In. In our tests it moved some heavy elements' by next to nothing, and Bi's in Bi₂Se₃ by over half.", "The gradients are those of the magnetic state, whose order, uneven filling of the orbitals or slight distortion can give a site a gradient or an asymmetry that the structure's symmetry forbids. Where it makes a site's atoms differ, the largest is given. An NQR line leaves out the hyperfine field of that order, which would split it."], "caution": "The crystal's structure or ground state is in some doubt; see the notes after the results.", "values": {"sites": {"La1": {"Vzz_1e21_V_per_m2": 3.26, "asymmetry": 0.0, "isotope": "139La", "quadrupole_coupling_size_MHz": 16.2, "highest_NQR_line_MHz": 3.48}, "La2": {"Vzz_1e21_V_per_m2": -4.54, "asymmetry": 0.0, "isotope": "139La", "quadrupole_coupling_size_MHz": 22.6, "highest_NQR_line_MHz": 4.85}, "La3": {"Vzz_1e21_V_per_m2": -0.59, "asymmetry": 0.0, "isotope": "139La", "quadrupole_coupling_size_MHz": 2.93, "highest_NQR_line_MHz": 0.629}, "Ag1": {"Vzz_1e21_V_per_m2": 2.46, "asymmetry": 0.0}, "Ag2": {"Vzz_1e21_V_per_m2": -1.95, "asymmetry": 0.0}, "Ag3": {"Vzz_1e21_V_per_m2": 0.86, "asymmetry": 0.0}, "In": {"Vzz_1e21_V_per_m2": -1.88, "asymmetry": 0.0, "Vzz_axis": "along c (towards a neighbouring La)", "isotope": "115In", "quadrupole_coupling_size_MHz": 35.1, "highest_NQR_line_MHz": 5.86}}}, "structure": {"cell": {"a": 5.474, "c": 13.419}, "sites": [["La", "2c", 0, 0, 0.2422], ["La", "2d", "1/3", "2/3", 0.0741], ["La", "2d", "1/3", "2/3", 0.5808], ["Ag", "1a", 0, 0, 0], ["Ag", "1b", 0, 0, 0.5], ["Ag", "2d", "1/3", "2/3", 0.8274], ["In", "2d", "1/3", "2/3", 0.3279]], "relaxed_in": "r²SCAN", "starting_structure": "a calculated one from the Alexandria database"}, "ground_state": {"method": "r²SCAN", "program": "dft", "energy_above_hull_meV_per_atom": 16, "magnetic_order": "ferromagnetic", "kind_of_order_is_decided_in_this_method": false}, "notes_on_the_results": {"notes": ["By Löwdin's projections, In's p orbital along the axis of Vzz holds 0.86 electrons, and the two across it 0.84 each on average. These counts move charge from anions to cations, so they compare only between sites with like neighbours, and to about 0.03 electron. In our tests an imbalance of under 0.2 electron followed the gradient poorly.", "At La1, La2, La3, Ag1, Ag2 and Ag3, a coarser mesh of k-points may change the gradient by up to a quarter, or by 0.04 × 10²¹ V/m² where it is small.", "The remaining notes are on the crystal's structure and ground state.", "The magnetic order is undecided, since the lowest states are too close to rank with confidence. DFT often gives a metal weak moments that the real one lacks, so this one's may not be real."]}, "run_times": {"this_property": ["r²SCAN single point with electric field gradients, 2 runs (12 atoms, spin-polarised): 16 s (243 k-points) and 88 s (576 k-points) on 16 vCPUs.", "r²SCAN single point (12 atoms, 243 k-points, spin-polarised): 49 s on 16 vCPUs (Intel Xeon).", "Together these used 41 vCPU-minutes."]}}